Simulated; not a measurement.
{"formula": "CsNa2I3", "space_group": "Immm", "property": "Bader charges", "method": {"name": "r²SCAN+rVV10, with Bader's analysis of the density", "program": "our DFT code", "known_error": "In our tests on over 100 crystals, our DFT code's and VASP's mean charges of an element differed by 0.01 e in the median, and by about 0.3 e at most, in perchlorates, where our DFT code's match a calculation with all the electrons."}, "notes": ["A Bader charge is not an oxidation state: in a salt it's usually smaller, and in an alloy it also counts how the atoms share the space.", "Our own script averages the atoms' charges, and gives any maximum of the density on a bond between two like atoms of a non-metal or metalloid to those atoms.", "The values leave out spin–orbit coupling.", "The remaining notes are on the crystal's structure and ground state.", "The gap of a halide in r²SCAN+rVV10 is typically 25 to 35% too narrow, by our tests.", "With spin–orbit coupling a gap in r²SCAN+rVV10 is usually too narrow, so it needn't be nearer the real one than the gap without."], "structure": {"cell": {"a": 4.824, "b": 6.341, "c": 16.285}, "sites": [["Cs", "2a", 0, 0, 0], ["Na", "4i", 0, 0, 0.3111], ["I", "2c", 0.5, 0.5, 0], ["I", "4j", 0.5, 0, 0.1909]], "relaxed_in": "r²SCAN+rVV10", "starting_structure": "a calculated one, made by putting other elements into a structure from the Materials Project or the Crystallography Open Database and relaxing it with the learned potential PET-OMat"}, "values": {"mean_charges_e": {"Cs": 0.83, "Na": 0.86, "I": -0.85}, "mean_basin_volumes_Å3": {"Cs": 41.1, "Na": 10.7, "I": 59.6}}, "ground_state": {"method": "r²SCAN+rVV10", "program": "our DFT code", "energy_above_hull_meV_per_atom": 37, "magnetic_order": "none"}, "notes_on_the_results": {"notes": ["The basins leave out 3% of the cell, where the density is under 0.001 electrons per bohr³."]}, "run_times": {"this_property": ["Our DFT code, r²SCAN+rVV10 single point with Bader charges (6 atoms, 200 k-points): 28 s on 4 vCPUs (Intel Xeon)."]}}